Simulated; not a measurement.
{"formula": "Pd3Au7", "space_group": "C2/m", "property": "plasma frequency and Fermi velocity", "method": {"name": "r²SCAN", "program": "The DFT code and BoltzTraP2 26.3.1", "known_error": "In our tests on 28 metals, its plasma frequencies missed the measured ones by 13% in the median and were mostly too high, most of all in the magnets Fe and FeSn, at 1.7 and 2.6 times the measured."}, "notes": ["BoltzTraP2 interpolated the bands from 2731 irreducible k-points. The sums over the Fermi surface are at 300 K, without spin–orbit coupling. The plasma frequency is Drude's, unscreened. All electrons are taken to have one mean free path λ, which isn't calculated. Correlations that make electrons heavier are left out."], "structure": {"cell": {"a": 14.585, "b": 4.098, "c": 5.718, "beta": 102.4}, "sites": [["Pd", "2a", 0, 0, 0], ["Pd", "4i", 0.2001, 0, 0.6028], ["Au", "2c", 0, 0, 0.5], ["Au", "4i", 0.2002, 0, 0.1056], ["Au", "4i", 0.398, 0, 0.6958], ["Au", "4i", 0.4002, 0, 0.1972]], "relaxed_in": "r²SCAN", "starting_structure": "a calculated one from the Alexandria database"}, "values": {"plasma_frequency_eV": 6.29, "rms_fermi_velocity_1e5_m_per_s": 9.56, "resistivity_times_mean_free_path_1e-16_ohm_m2": 12.3, "lowest_plasma_frequency_eV": 6.0, "highest_plasma_frequency_eV": 6.79, "resistivity_times_mean_free_path_along_best_axis_1e-16_ohm_m2": 10.5, "resistivity_times_mean_free_path_along_worst_axis_1e-16_ohm_m2": 13.8}, "ground_state": {"method": "r²SCAN", "program": "dft", "energy_above_hull_meV_per_atom": 5, "magnetic_order": "none"}, "notes_on_the_results": {"notes": ["The plasma frequency is 6.79 eV at 24° from [10−1], 6.04 along b and 6.00 at 24° from [101], with a root mean square of 6.29. On their own k-mesh, these sums have 0.28 states per eV and atom at the Fermi level.", "The resistivity times λ is 10.5 × 10⁻¹⁶ Ω m² at 21° from [10−1], 13.2 along b and 13.8 at 27° from [101], with a harmonic mean of 12.3."]}, "run_times": {"this_property": ["r²SCAN single point with band energies, 9 runs (10 atoms, 280 k-points): from 14 s (bands at 384 k-points) to 33 s (bands at 947 k-points) on 16 vCPUs (AMD EPYC), summing to 3.6 min.", "BoltzTraP2, band interpolation and Boltzmann transport, 4 runs (10 atoms, 6 bands): from 13 s (128 irreducible k-points) to 59 s (2,731 irreducible k-points) on 4 vCPUs (AMD EPYC), summing to 1.8 min.", "Together these used 65 vCPU-minutes."]}}